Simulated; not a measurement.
{"formula": "C15H13Cl4N3Zn", "space_group": "Imm2", "property": "relaxed structure and formation energy", "method": {"name": "r²SCAN+rVV10", "program": "dft", "known_error": "On molecular and organic crystals with hydrogen in our tests, none with a Hubbard U, it put 14 formation energies 0.1 eV per atom below their measured enthalpies, and made volumes 5% too small, on average. Its competing phases and elements may have used any of our builds. Put on one zero, their energies agreed within 0.13 meV per atom in nine of ten, but about one magnetic run in fifty ended in another state."}, "notes": ["The hull is built from a list of measured and predicted phases of these elements, in the same method. Most of those were relaxed by a learned potential and then loosely by DFT, which in a few left the potential's cell as it was.", "The formation energy leaves out zero-point energy, which matters with so much hydrogen, and in our tests those of compounds rich in N–H bonds lay 0.06 to 0.19 eV per atom below their measured enthalpies.", "The cohesive energy is relative to free atoms, and not to free molecules.", "An organic compound can lie far above the hull and still keep, since its bonds change only over high barriers.", "The groups are judged by their atoms' distances, and leave out bonds to metals.", "A label such as N1 counts that element's sites, in the structure's order.", "The formation energy is relative to N₂ molecules, H₂ molecules, hcp Zn, graphite and Cl₂ molecules.", "Our list of phases has no other structure of this formula, so none was compared.", "In a crystal of molecules, the gap in r²SCAN+rVV10 was typically 35 to 45% narrower than by G₀W₀ in our tests."], "values": {"formation_energy_eV_per_atom": -0.229, "energy_above_hull_meV_per_atom": 201, "cohesive_energy_eV_per_atom": 4.88, "band_gap_eV": 2.39, "gap_is_direct": true, "least_direct_gap_eV": 2.39, "density_g_per_cm3": 1.69, "volume_Å3_per_atom": 12.07, "magnetic_order": "none", "covalent_groups_of_non_metals_per_formula_unit": {"C15H13N3": 1}, "dimensions_of_bonding": 0, "is_polar": true, "nearest_neighbours_Å": {"N–H": 1.03, "H–C": 1.08, "N–C": 1.33, "Zn–Cl": 2.26}, "neighbours": {"N1": "2 C at 1.33 Å (120° apart)", "N2": "1 H at 1.03 Å and 2 C at 1.33 and 1.35 Å (C–N–C 124°)", "H1, H3, H4, H5, H6 and H7": "1 C at 1.08 Å", "H2": "1 N at 1.03 Å, facing 2 Cl at 2.49 Å (N–H···Cl 129°), with 1 N to the side at 2.16 Å (N–H···N 104°)", "Zn": "4 Cl (2 at 2.26 and 2 at 2.27 Å) [ZnCl₄ tetrahedron, angles 104 to 120°]", "C1, C3, C6, C7 and C8": "1 H at 1.08 Å and 2 C at 1.38 to 1.40 Å (C–C–C 118 to 121°)", "C2 and C4": "1 N at 1.33 to 1.35 Å and 2 C at 1.39 to 1.47 Å", "C5": "1 H at 1.08 Å, 1 N at 1.33 Å and 1 C at 1.38 Å (N–C–C 119°)", "Cl1 and Cl2": "1 Zn at 2.26 to 2.27 Å"}, "lowest_mixture_of_other_formulas": [{"formula": "C", "share_of_atoms": 0.403}, {"formula": "NH4Cl", "space_group": "P-43m", "share_of_atoms": 0.333, "formation_energy_eV_per_atom": -0.706, "structure_is_from": "the Materials Project"}, {"formula": "Zn(NH3)2Cl2", "space_group": "Ima2", "share_of_atoms": 0.153, "formation_energy_eV_per_atom": -0.771, "structure_is_by_analogy": true}, {"formula": "CH4", "space_group": "I-43m", "share_of_atoms": 0.069, "formation_energy_eV_per_atom": -0.258, "structure_is_from": "the Materials Project"}, {"formula": "ZnCl2", "space_group": "P4_2/nmc", "share_of_atoms": 0.042, "formation_energy_eV_per_atom": -1.424, "structure_is_from": "the Materials Project"}], "energy_above_that_mixture_meV_per_atom": 201}, "measured": ["Measured at an unlisted temperature: a = 7.024 Å, b = 13.676 Å and c = 9.398 Å (Polyhedron, 2011; COD 1513036). The relaxed volume is 3.7% smaller. In the measured cell, the relaxed fractional coordinates put every atom but H within 0.07 Å of its measured place, and every H within 0.23 Å. A measured place of H is often rough, above all where it was found with X-rays, which hardly see H and put it too near the atom that it is bonded to. One C atom's nearest N in the measured crystal lies at 1.31 Å, and in the relaxed one those two lie 1.35 Å apart. Either the calculation or the measurement may be at fault, since published coordinates are often much less sure than the cell.", "Measured: volume 12.54 Å³/atom (293 K, diffraction)."], "structure": {"cell": {"a": 6.847, "b": 13.557, "c": 9.363}, "sites": [["N", "2a", 0, 0, 0], ["N", "4d", 0, 0.1577, 0.1603], ["H", "2a", 0, 0, 0.5889], ["H", "4d", 0, 0.0859, 0.1948], ["H", "4d", 0, 0.1584, 0.7226], ["H", "4d", 0, 0.2053, 0.3688], ["H", "4d", 0, 0.2872, 0.8573], ["H", "4d", 0, 0.3833, 0.2962], ["H", "4d", 0, 0.4214, 0.0314], ["Zn", "2b", 0, 0.5, 0.7017], ["C", "2a", 0, 0, 0.7047], ["C", "4d", 0, 0.0849, 0.9283], ["C", "4d", 0, 0.0886, 0.7793], ["C", "4d", 0, 0.1738, 0.0185], ["C", "4d", 0, 0.2289, 0.2585], ["C", "4d", 0, 0.2704, 0.9706], ["C", "4d", 0, 0.3262, 0.2156], ["C", "4d", 0, 0.3464, 0.07], ["Cl", "4c", 0.2388, 0, 0.3514], ["Cl", "4d", 0, 0.356, 0.5801]], "relaxed_in": "r²SCAN+rVV10", "before_relaxation": {"source": "a measured one from the Crystallography Open Database", "space_group": "Imm2", "cell": {"a": 7.024, "b": 13.676, "c": 9.398}, "sites": [["N", "2a", 0, 0, 0], ["N", "4d", 0, 0.1581, 0.1557], ["H", "2a", 0, 0, 0.6081], ["H", "4d", 0, 0.0988, 0.1849], ["H", "4d", 0, 0.1464, 0.731], ["H", "4d", 0, 0.2123, 0.3474], ["H", "4d", 0, 0.2799, 0.8726], ["H", "4d", 0, 0.3751, 0.2785], ["H", "4d", 0, 0.4056, 0.0337], ["Zn", "2b", 0, 0.5, 0.6995], ["C", "2a", 0, 0, 0.7067], ["C", "4d", 0, 0.0839, 0.926], ["C", "4d", 0, 0.087, 0.7799], ["C", "4d", 0, 0.1721, 0.0173], ["C", "4d", 0, 0.2286, 0.2513], ["C", "4d", 0, 0.2672, 0.9695], ["C", "4d", 0, 0.3244, 0.2127], ["C", "4d", 0, 0.3413, 0.0668], ["Cl", "4c", 0.2423, 0, 0.3458], ["Cl", "4d", 0, 0.3579, 0.5775]]}}, "notes_on_the_results": {"notes": ["DFT reaches this structure both by itself and after a learned potential has taken the relaxation's first steps. No distortion of lower symmetry was looked for, except any that an order of spins or orbitals brings, so the crystal may be unstable against one.", "The strongest bonds, judged by their lengths, form separate C₁₅H₁₃N₃ and ZnCl₄ groups, and the shortest contact between those is H–H at 2.13 Å. That joins two of one kind of part, and not parts of different kinds. Between atoms other than H it is N–Cl at 3.23 Å.", "No moments survive from a start with parallel spins.", "The band gap is direct, at the zone-boundary point k = (0, 1, 0). Here k is in the reciprocal axes of the conventional cell."]}, "run_times": {"relaxation_and_ground_state": ["The learned potential PET-MAD, first guess at the structure, which DFT may not use (36 atoms): 17 s on 4 vCPUs (Intel Xeon).", "r²SCAN+rVV10 single point, 2 runs (36 atoms, 24 k-points, spin-polarised): 11 to 16 s each on 16 vCPUs (AMD EPYC).", "r²SCAN+rVV10 relaxation, 3 runs (36 atoms): from 15 s (16 k-points, 8 steps) to 20 s (24 k-points, 10 steps) on 16 vCPUs (AMD EPYC), summing to 51 s.", "r²SCAN+rVV10 single point with band energies, 2 runs (36 atoms, 24 k-points): 9 s (bands at 20 k-points) and 15 s (bands at 58 k-points) on 16 vCPUs (AMD EPYC).", "Together these used 28 vCPU-minutes."]}}